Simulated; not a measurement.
{"formula": "Cs2K2CdAs2", "space_group": "R-3m", "property": "orbital make-up of the electronic states", "method": {"name": "r²SCAN+rVV10, with Löwdin's projections of the states", "program": "our DFT code", "known_error": "In our tests on 61 crystals, our DFT code and VASP agreed within 0.05 eV on a centre and 1 point on a share nine times in ten, but another choice of orbitals often changes a share by 10 to 60% of itself, and typically moves a centre by 0.1 eV, or by 0.3 for an early metal's d and 0.7 for a metal's p."}, "notes": ["Our DFT code projects the states on free atoms' orbitals, made orthogonal by Löwdin's method, and our own script averages over energy, so counts and shares are approximate.", "A shell's centre is the mean energy of the middle 80% of its filled states, over all its element's atoms, and its marks are the means around their 10% and 90% points. Its count includes its share of the bonds, so a formally empty shell has one too.", "In our tests against measurement (in arXiv:1505.05245 and arXiv:2007.11150), r²SCAN put the d states of Zn and Cd 1.6 to 3.2 eV too high.", "Energies are from the valence-band top, and states are counted down to −17 eV. A shell may have gaps between its marks, so its centre is a mean and needn't be a level. Weight in a distant band can pull a mark far out, and the centre too.", "The shares of the highest filled and the lowest empty state are means over any states that are degenerate with them. Those within 0.3 eV can differ, since a flatter band nearby can outweigh that state.", "The empty d shell of Cs isn't projected on, so the other atoms' shares take in part of that weight.", "These states are calculated without spin–orbit coupling, which would split Cs 5p."], "caution": "Some of these results are doubtful; see the notes after them.", "structure": {"cell": {"a": 5.871, "c": 29.891}, "sites": [["Cs", "6c", 0, 0, 0.2054], ["K", "6c", 0, 0, 0.3847], ["Cd", "3a", 0, 0, 0], ["As", "6c", 0, 0, 0.0827]], "relaxed_in": "r²SCAN+rVV10", "starting_structure": "a calculated one, made by putting other elements into a structure from the Materials Project or the Crystallography Open Database and relaxing it with the learned potential PET-OMat"}, "values": {"filled_shells": {"Cs 5p": {"electrons_per_atom": 6.0, "centre_eV": -9.37, "lower_mark_eV": -9.9, "upper_mark_eV": -9.0}, "K 3p": {"electrons_per_atom": 6.0, "centre_eV": -14.77, "lower_mark_eV": -14.9, "upper_mark_eV": -14.7}, "Cd 4d": {"electrons_per_atom": 9.9, "centre_eV": -8.49, "lower_mark_eV": -9.1, "upper_mark_eV": -8.1}, "As 4s": {"electrons_per_atom": 1.8, "centre_eV": -9.23, "lower_mark_eV": -10.5, "upper_mark_eV": -6.9}, "As 4p": {"electrons_per_atom": 4.7, "centre_eV": -0.83, "lower_mark_eV": -2.5, "upper_mark_eV": -0.2}}, "shares_within_0.3_eV_of_the_valence_band_top_percent": {"As 4p": 91, "Cd 4d": 1, "the rest": 8}, "shares_within_0.3_eV_of_the_conduction_band_bottom_percent": {"As 4s": 16, "As 4p": 12, "Cd 4d": 1, "the rest": 71}, "shares_of_the_highest_filled_state_percent": {"As 4p": 94, "Cd 4d": 1, "the rest": 5}, "shares_of_the_lowest_empty_state_percent": {"As 4s": 17, "As 4p": 6, "Cd 4d": 1, "the rest": 75}}, "ground_state": {"method": "r²SCAN+rVV10", "program": "our DFT code", "energy_above_hull_meV_per_atom": 9, "magnetic_order": "none"}, "notes_on_the_results": {"notes": ["The highest energy at which Cs 5p holds most of the states is −8.60 eV, and the next band begins 0.05 eV above that. The highest energy at which K 3p holds most of the states is −14.70 eV, and the next band begins 4.20 eV above that.", "The rest of the states lies in shells that aren't named, such as most elements' outer s, or in no orbital, as between the atoms. At the conduction-band bottom it is so large that the named shells are a poor description. Most metals' empty p shells aren't projected on, so their neighbours' counts and shares take in part of that weight.", "The remaining notes are on the crystal's structure and ground state.", "At its size, the gap in r²SCAN+rVV10 is typically 20 to 40% too narrow, by our tests, and can be under half the real one."]}, "run_times": {"this_property": ["Our DFT code, r²SCAN+rVV10 single point with density of states (7 atoms, 6×6×6 k-mesh, 11×11×11 k-mesh for the density of states): 13 s on 16 vCPUs (AMD EPYC)."]}}